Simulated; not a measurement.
{"formula": "YMgAl", "space_group": "P6_3/mmc", "property": "relaxed structure and formation energy", "method": {"name": "r²SCAN", "program": "dft", "known_error": "On alloys and other crystals with few anions or none in our tests, it missed measured formation enthalpies by 0.05 eV per atom and volumes by 1.5% on average. Its competing phases and elements may have used any of our builds. Put on one zero, their energies agreed within 0.13 meV per atom in nine of ten, but about one magnetic run in fifty ended in another state."}, "notes": ["A learned potential took the relaxation's first steps, and DFT finished it. No distortion of lower symmetry was looked for, except any that an order of spins or orbitals brings, so the crystal may be unstable against one.", "The hull is built from a list of measured and predicted phases of these elements, in the same method. Most of those were relaxed by a learned potential and then loosely by DFT, which in a few left the potential's cell as it was.", "In our tests the cohesive energies of 22 transition metals missed by 0.4 eV per atom on average, and a compound carries its elements' errors in proportion.", "The states at the Fermi level are averaged over about 0.1 eV.", "The formation energy is relative to hcp Y (ferromagnetic in r²SCAN, unlike the real metal; the moments lower that metal by about 40 meV per Y atom), hcp Mg and fcc Al."], "structure": {"cell": {"a": 5.072, "c": 6.176}, "sites": [["Y", "2c", "1/3", "2/3", 0.25], ["Mg", "2a", 0, 0, 0], ["Al", "2d", "1/3", "2/3", 0.75]], "relaxed_in": "r²SCAN", "before_relaxation": {"source": "a calculated one from the Alexandria database", "space_group": "P6_3/mmc", "cell": {"a": 5.081, "c": 6.184}, "sites": [["Y", "2c", "1/3", "2/3", 0.25], ["Mg", "2a", 0, 0, 0], ["Al", "2d", "1/3", "2/3", 0.75]]}}, "values": {"formation_energy_eV_per_atom": -0.32, "energy_above_hull_meV_per_atom": 45, "cohesive_energy_eV_per_atom": 3.46, "band_gap_eV": 0.0, "states_at_fermi_level_per_eV_per_atom": 0.26, "unenhanced_sommerfeld_coefficient_mJ_per_K2_per_mol_of_atoms": 0.6, "density_g_per_cm3": 3.38, "volume_Å3_per_atom": 22.93, "magnetic_order": "none", "dimensions_of_bonding": 3, "is_polar": false, "nearest_neighbours_Å": {"Y–Al": 2.93, "Mg–Mg": 3.09}, "neighbours": {"Y": "5 Al (3 at 2.93 and 2 at 3.09 Å) and 6 Mg at 3.31 Å", "Mg": "2 Mg at 3.09 Å, 6 Y at 3.31 Å and 6 Al at 3.31 Å", "Al": "5 Y (3 at 2.93 and 2 at 3.09 Å) and 6 Mg at 3.31 Å"}, "lowest_mixture_of_other_formulas": [{"formula": "YAl2", "space_group": "Fd-3m", "share_of_atoms": 0.429, "formation_energy_eV_per_atom": -0.581, "structure_is_from": "the Materials Project"}, {"formula": "YMg3", "space_group": "Fm-3m", "share_of_atoms": 0.381, "formation_energy_eV_per_atom": -0.097, "structure_is_from": "the Materials Project"}, {"formula": "Y2MgAl", "space_group": "Fm-3m", "share_of_atoms": 0.191, "formation_energy_eV_per_atom": -0.319, "structure_is_from": "the Materials Project"}], "energy_above_that_mixture_meV_per_atom": 27}, "notes_on_the_results": {"notes": ["The crystal lies 45 meV per atom above another structure of this formula, one from the Materials Project in space group P-62m. That structure has a formation energy of −0.364 eV per atom and 23.7 Å³ per atom, and is listed with 9 atoms in its primitive cell. On its own mesh of k-points, that structure's gap is zero in r²SCAN. The Materials Project or the COD lists a sample in that space group.", "No lower state came from starting with parallel spins.", "Its electrons could fill whole bands, but these overlap the next by at least 1.72 eV."]}, "run_times": {"relaxation_and_ground_state": ["The learned potential PET-MAD, first guess at the structure, which DFT may not use (6 atoms): 12 s on 4 vCPUs (AMD EPYC).", "r²SCAN single point, 5 runs (6 atoms): from 6 s (100 k-points, spin-polarised) to 9 s (294 k-points, light settings) on 4 vCPUs, summing to 33 s.", "r²SCAN relaxation (6 atoms, 384 k-points, 5 steps): 8 s on 4 vCPUs (AMD EPYC).", "r²SCAN single point with band energies (6 atoms, 448 k-points, bands at 150 k-points): 19 s on 4 vCPUs (Intel Xeon).", "Together these used 4.8 vCPU-minutes."]}}